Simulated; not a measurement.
{"formula": "RuGa3", "space_group": "P4_2/mnm", "property": "point defect", "of": {"defect": "Ga vacancy", "site": ["Ga", "4c", 0, 0.5, 0]}, "method": {"name": "DD-RSH-CAM supercell at one k-point, with the atoms held where r²SCAN left them after a search in PBEsol, and corrected for its size", "program": "VASP 6.6.1, with our DFT code for the band gap and the permittivities, and pydefect 0.10.1 for the correction", "known_error": "This sort of defect wasn't checked systematically, but donors' levels deeper than 0.1 eV were 0.4 eV from measured ones on average, and anion vacancies' 0.2 eV."}, "notes": ["VASP then ran DD-RSH-CAM on three of the defect's structures and on the perfect cell, with the atoms held. Those are the states that were stable in r²SCAN or might become so, and the hybrid hasn't tested any other charge. The valence-band top is the perfect cell's highest level, moved by r²SCAN's step from its k-point to the true top, and the gap of 0.6 eV is DD-RSH-CAM's by our DFT code. DD-RSH-CAM's share of exact exchange falls from 100% at short range to 6% at long range, which is the inverse of the crystal's electronic permittivity, and is half way between at 0.4 Å. Where a band edge is made of d levels whose shell isn't full, DD-RSH-CAM's gap can be far too wide: by 1 to 3 eV in the monoxides from MnO to NiO (Liu et al., 2020, J. Phys.: Condens. Matter 32, 015502). In our tests it is 0.7 eV too wide in TiO₂, whose shell is empty, and in LiCoO₂, whose cobalt has no moment, it is 6.5 eV where HSE06 gives 4.2.", "The remaining notes are on the crystal's structure and ground state.", "In an intermetallic compound, boride, carbide or silicide of a transition metal, the gap in r²SCAN can be too wide as well as too narrow."], "caution": "Some of these results are doubtful; see the notes after them.", "values": {"host_band_gap_eV": 0.58}, "structure": {"cell": {"a": 6.461, "c": 6.727}, "sites": [["Ru", "4f", 0.1598, 0.1598, 0], ["Ga", "4c", 0, 0.5, 0], ["Ga", "8j", 0.3455, 0.3455, 0.2655]], "relaxed_in": "r²SCAN", "starting_structure": "a measured one from the Crystallography Open Database"}, "ground_state": {"method": "r²SCAN", "program": "our DFT code", "energy_above_hull_meV_per_atom": 0, "magnetic_order": "none"}, "notes_on_the_results": {"notes": ["Charges from +3 to −3 were calculated, in a supercell of 64 atoms whose images lie 11.3 Å apart. There, at one mean-value k-point, away from Γ, VASP relaxed 15 defect structures with PBEsol, and then, with r²SCAN, the best at each charge that the defect held. A relaxation stops, often at its first step in the second functional, once it is predicted to gain under 4 meV more in the first or 8 meV in the second, and that gain is counted. One that runs out of steps may have up to 50 meV left. The size correction (after Kumagai and Oba) uses a static permittivity of 31 to 40 by axis. Of two sites it is on the one that is lowest at a charge of +1, by 0.26 eV in PBEsol. Its other charges were started only there, and on another site its levels may differ.", "As the Fermi level rises through the gap, the defect's charge seems to go from +1 to −1, then −3. (+1/−1) isn't settled: at a charge of 0, not every starting structure settled in the search for a distortion that traps its hole. Whatever that state's energy, the charges +1 and −1 cross 0.27 eV above the valence-band top and 0.31 eV below the conduction-band bottom, so the acceptor level is at least that deep. The charge of +1 may not be stable at all, since the state at a charge of 0 may lie lower. (−1/−3) isn't settled: at a charge of −2, its hole might trap itself in so polar a crystal, and no distortion that would trap it was calculated. Whatever that state's energy, the charges −1 and −3 cross 0.52 eV above the valence-band top and 0.06 eV below the conduction-band bottom. The charge of −1 may not be stable at all, since the state at a charge of −2 may lie lower.", "Counting from the valence-band top, the study from r²SCAN's energies, in HSE06's gap of 0.8 eV, has (+1/−1) unsettled at 0.30 eV; (−1/−3) unsettled at 0.57 eV. Not all of that study's levels are settled.", "At a charge of +1, its 2 nearest Ru (at first 2.43 Å away) move by under 0.05 Å on average, and its 4 nearest Ga (at first 2.91 Å away) move by under 0.05 Å on average. At a charge of −1, its 2 nearest Ru (at first 2.43 Å away) move about 0.15 Å outwards, and its 4 nearest Ga (at first 2.91 Å away) move about 0.1 Å inwards. At a charge of −3, its 2 nearest Ru (at first 2.43 Å away) move about 0.15 Å outwards, and its 4 nearest Ga (at first 2.91 Å away) move about 0.25 Å inwards.", "This method has missed carriers that trap themselves on low-spin Co in its oxides, so it may miss one on Ru here, and a level near a band edge may in truth be deeper. Not every starting structure settled in the search for a distortion that traps a hole at a charge of −1, so a lower state at a charge of 0 may have been missed."]}, "run_times": {"this_property": ["Our DFT code, r²SCAN DFPT permittivity and Born charges with their ground state (16 atoms, 5×5×5 k-mesh, further k-points of its own for the field's response): 34 s on 16 vCPUs (AMD EPYC).", "Our DFT code, RPA@r²SCAN dielectric matrix at one q-point with its ground state (16 atoms, 2 k-points, 1,171 empty bands, 150 eV screening cutoff): 58 s on 16 vCPUs (Intel Xeon).", "Our DFT code, DD-RSH-CAM single point (16 atoms, 54 k-points): 1.8 min on 16 vCPUs (AMD EPYC).", "Our DFT code, DD-RSH-CAM's screened stand-in single point with band energies (16 atoms, 54 k-points, bands at 5 k-points): 4.8 min on 16 vCPUs (Intel Xeon).", "Our DFT code, r²SCAN single point (16 atoms, 36 k-points): 17 s on 4 vCPUs (Intel Xeon).", "Our DFT code, HSE06 single point with band energies (16 atoms, 54 k-points, bands at 5 k-points): 3.5 min on 16 vCPUs (Intel Xeon).", "Our DFT code, r²SCAN single point with band energies (16 atoms, 5×5×5 k-mesh, bands at 4 k-points): 21 s on 4 vCPUs (Intel Xeon Platinum 8259CL).", "Our DFT code, r²SCAN DFPT Γ-point phonons, permittivity and Born charges with their ground state (16 atoms, 5×5×5 k-mesh, further k-points of its own for the field's response): 2.9 min on 16 vCPUs (AMD EPYC).", "pydefect, finite-size charge corrections, 20 runs: 1 to 3 s each on 4 vCPUs (AMD EPYC), summing to 44 s.", "Its runs, timed or not, include those on the perfect crystal, and the semilocal search for the defect's structures."]}}